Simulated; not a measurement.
{"formula": "PtAlTaO6", "space_group": "P4_2nm", "property": "piezoelectric response", "method": {"name": "r²SCAN, from the Berry phases and stresses of strained cells, the Born charges and the vibrations at Γ, at 0 K", "program": "dft", "known_error": "In our tests of r²SCAN on three crystals like wurtzite, d₃₃ was 2 to 20% from the measured one, and a soft crystal's coefficients, or those whose electrons' and atoms' parts largely cancel, can be much further off."}, "notes": ["The coefficients are the independent ones of one domain, in Voigt's notation, with x along a and y in the plane of a and b. e is for a held strain, and d for a free crystal. Both change sign in the inverted crystal.", "The values leave out spin–orbit coupling.", "The remaining notes are on the crystal's structure and ground state.", "In our tests on compounds of Rh, Ir, Pd, Pt or Au with oxygen or a halogen, the gap in r²SCAN was typically 30 to 50% narrower than HSE06's, which may itself be too wide."], "values": {"largest_longitudinal_e_C_per_m2": 0.72, "largest_longitudinal_d_pC_per_N": 2.2, "largest_shear_d_pC_per_N": 2.9, "size_of_hydrostatic_d_pC_per_N": 0.3, "largest_longitudinal_g_mV_m_per_N": 14.6, "largest_thickness_coupling_k2_percent": 0.7, "largest_shear_thickness_coupling_k2_percent": 0.8, "largest_clamped_film_e31f_C_per_m2": 0.5, "largest_harvesting_figure_GPa": 1.8, "e_C_per_m2": {"e15": 0.25, "e31": 0.15, "e33": -0.72}, "d_pC_per_N": {"d15": 2.1, "d31": 0.9, "d33": -2.2}, "elastic_constants_GPa": {"C11": 318, "C12": 236, "C13": 167, "C33": 465, "C44": 115, "C66": 231}}, "structure": {"cell": {"a": 4.58, "c": 9.005}, "sites": [["Pt", "2a", 0, 0, 0], ["Al", "2a", 0, 0, 0.334], ["Ta", "2a", 0, 0, 0.6698], ["O", "4c", 0.1902, 0.1902, 0.4968], ["O", "4c", 0.1906, 0.1906, 0.1745], ["O", "4c", 0.2064, 0.2064, 0.8287]], "relaxed_in": "r²SCAN", "starting_structure": "a calculated one from the Alexandria database"}, "ground_state": {"method": "r²SCAN", "program": "dft", "energy_above_hull_meV_per_atom": 28, "magnetic_order": "none"}, "notes_on_the_results": {"notes": ["The longitudinal e is largest in size along c, at −0.72 C/m². Of that, −0.24 comes from the electrons with the atoms held, and −0.48 from the atoms' shifts, to which the vibration at 209 cm⁻¹ (57% Ta and 36% Pt, by kinetic energy) gives −0.70.", "A plate's most nearly longitudinal thickness vibration has a coupling k² of up to 0.7%, with the plate's normal along c. Along it, the static permittivity with the cell held is 17.2, and the stiffness against stretching is 465 GPa. A shear thickness vibration's k² is up to 0.8%, with the normal along (x, y, z) = (0.56, 0.00, 0.83). Its motion is along (x, y, z) = (0.88, 0.00, −0.47), with an e of 0.36 C/m² in size and a stiffness at zero field of 109 GPa. The static permittivity along that normal is 16.7.", "In a film that its substrate holds in the plane, the transverse coefficient e₃₁,f, which is the charge on its faces for a stretch in the plane, is up to 0.50 C/m² in size, with the film's normal along (x, y, z) = (0.88, 0.00, 0.47). With that normal, e₃₁,f is −0.50 C/m² for a stretch along (x, y, z) = (−0.47, 0.00, 0.88), against −0.06 for one across that. Of the −0.50, −0.30 comes from the electrons with the atoms held, and −0.20 from the atoms' shifts, to which the vibration at 693 cm⁻¹ (96% O, by kinetic energy) gives −0.30. The harvesting figure e₃₁,f²/ε is up to 1.8 GPa, with the normal along (x, y, z) = (0.88, 0.00, 0.47), where the film's relative permittivity is 15.9.", "In size, the largest longitudinal d is 2.2 pC/N, along c. The largest voltage coefficient g of a plate with electrodes on its faces, which is d over the free crystal's permittivity, both along its normal, is 14.6 mV m/N, along c. The largest shear coefficient of any cut is 2.9 pC/N in size, with the field along any direction 31° from c, and the shear in a plane that contains the field. The hydrostatic coefficient, which is the polarisation that an equal pressure on all sides gives, is 0.3 pC/N in size. For a field along the polar axis, in whichever sense gives the larger result, the least of the three principal strain coefficients is −0.9 pC/N."]}, "run_times": {"this_property": ["r²SCAN DFPT Γ-point phonons, permittivity and Born charges with their ground state (18 atoms, 72 k-points, further k-points of its own for the field's response): 41 s on 16 vCPUs (AMD EPYC).", "r²SCAN single point with Berry-phase polarisation, 3 runs (18 atoms, 196 k-points): 53 to 76 s each on 4 vCPUs (Intel Xeon), summing to 3.4 min.", "r²SCAN single point with Berry-phase polarisation, 2 runs (18 atoms, 196 k-points): 7 to 10 s each on 16 vCPUs (AMD EPYC).", "Together these used 29 vCPU-minutes."]}}